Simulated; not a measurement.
{"formula": "Hf4Ag3Au", "space_group": "P4mm", "property": "optical response and colour of a metal", "method": {"name": "r²SCAN", "program": "dft", "known_error": "In our tests on 21 metals, its reflectance near 633 nm missed the measured one by 4 percentage points in the median, but by 19 to 28 in copper, TiN and AuAl₂, and in an earlier test by 38 in VN."}, "notes": ["The spectrum is that of independent particles, without local fields or spin–orbit coupling. The free electrons' damping isn't calculated, but taken as 0.1 eV. The transitions between bands are smeared by 0.1 eV, and their lifetimes, which would smooth peaks and dips, are left out.", "A reflectance is a flat surface's at normal incidence, and the colour is that of its mirror reflection in daylight. They and ε are means over polarisations. The film is free-standing and has that mean ε, and the sunlight is AM1.5G. The sphere is far smaller than the wavelength, and a value for a range is a mean over photon energy.", "r²SCAN puts the filled d bands of Ag too high, so any transitions from them begin too low, in a true metal by some tenths of an eV.", "The lowest plasmon is taken as the first energy at which ε₁ rises through zero with an ε₂ under 2, or under 5 if that zero is sharp. The strongest peak of energy loss can lie far higher. Over 8 eV ε₁ often grazes zero, so the plasmon can be many eV wide, and another zero could have counted. Its energy hasn't been tested against measurement."], "values": {"unscreened_plasma_energy_of_free_electrons_eV": 3.83, "least_unscreened_plasma_energy_over_polarisations_eV": 3.29, "polarisation_of_plasmon_and_onset": "across c", "lowest_plasmon_eV": 11.99, "interband_onset_eV": null, "reflectance_percent": {"450 nm": 56, "550 nm": 52, "633 nm": 51, "650 nm": 51}, "permittivity_at_633_nm": {"ε1": 7.7, "ε2": 21}, "interband_ε2": {"0.5 eV": 9.3, "0.75 eV": 6.4, "1 eV": 12, "1.25 eV": 18, "1.5 eV": 25, "2 eV": 21, "3 eV": 21, "5 eV": 6.0}, "colour_CIELAB": {"L*": 77, "a*": 0, "b*": -4, "C*": 4}, "sunlight_absorbed_by_an_opaque_piece_percent": 47, "daylight_through_a_10_nm_film_percent": 19, "width_of_hyperbolic_range_eV": 0.0, "absorption_of_a_small_sphere_in_water_um2_per_um3": {"400 to 700 nm": 11, "700 to 1350 nm": 4.1}, "mean_interband_ε2_from_800_to_2500_nm": 14}, "structure": {"cell": {"a": 4.868, "c": 6.51}, "sites": [["Hf", "1a", 0, 0, 0], ["Hf", "1b", 0.5, 0.5, 0.007], ["Hf", "2c", 0.5, 0, 0.7166], ["Ag", "1a", 0, 0, 0.474], ["Ag", "2c", 0.5, 0, 0.245], ["Au", "1b", 0.5, 0.5, 0.4857]], "relaxed_in": "r²SCAN", "starting_structure": "a guess, made by putting other elements into another crystal's structure, and relaxing or resizing it with learned potentials"}, "ground_state": {"method": "r²SCAN", "program": "dft", "energy_above_hull_meV_per_atom": 0, "magnetic_order": "none"}, "notes_on_the_results": {"notes": ["The free electrons' plasma energy is 3.83 eV (4.1 across c and 3.3 along c). The plasmon is given for light polarised across c, where the crystal conducts best. That polarisation's ε₁ first rises through zero at 0.83 eV, but with an ε₂ of 12 that is too damped to count as a plasmon. The lowest zero that is sharp, or has little loss, is the plasmon at 11.99 eV.", "Up to 8 eV, the mean ε₂ of the transitions between bands has local peaks of 26 at 1.6 eV and 8.1 at 5.7 eV. For light polarised across c, the ε₂ of the transitions between bands is already over 1 at 0.3 eV, the lowest energy that is looked at, so no onset is given. A clear window, in which it stays under 1 just above the plasmon, is looked for only where the plasmon lies under 5 eV.", "Between 0.5 and 5 eV, a small sphere of it in water absorbs with its most prominent peak at 4.92 eV, where its cross-section for each volume is 68 μm² per μm³ and ε is −0.21 + 5.1i for the polarisation that absorbs most. The sphere's plasmon needs ε₁ near −3.5 and a small ε₂.", "From 4.96 eV to 5.83 eV, ε₁ is negative for one polarisation and positive for another, and that is the widest of several such stretches. But to count as hyperbolic it has to be larger in size than ε₂ in both, and no such range is 0.05 eV wide. Within that stretch it comes nearest at 5.28 eV, where ε is 1.9 + 5.5i across c and −1.3 + 7.6i along c."]}, "run_times": {"this_property": ["r²SCAN single point with independent-particle optics (8 atoms, 392 k-points, 196-point k-mesh for the optics, 156 bands, k·p interpolation between the k-points): 1.9 min on 4 vCPUs (AMD EPYC)."]}}